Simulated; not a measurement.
{"formula": "ZnGa2TeO6", "space_group": "C2/c", "property": "band gap", "method": {"name": "HSE06, without phonons or spin–orbit coupling, but for the values that name the coupling", "program": "dft", "known_error": "In our tests on crystals other than halides to which it gave 4 to 6 eV, HSE06 missed 14 measured band gaps by 0.4 eV on average, nearly always too narrow, and 28 edges of absorption by as much, either way."}, "notes": ["HSE06's band edges were sought on its k-mesh, at points where the ground state's bands lie at or near their edges, and where its own levels pointed to a narrower gap. So a place that symmetry doesn't fix is usually taken from those bands, and is only rough.", "The change that spin–orbit coupling makes to the gap is from HSE06 made self-consistent with it.", "Coordinates of k are in the reciprocal axes of the conventional cell."], "structure": {"cell": {"a": 10.358, "b": 8.612, "c": 5.555, "beta": 103.03}, "sites": [["Zn", "4e", 0, 0.0953, 0.25], ["Ga", "8f", 0.211, 0.4021, 0.2617], ["Te", "4e", 0, 0.7188, 0.25], ["O", "8f", 0.1011, 0.1081, 0.6454], ["O", "8f", 0.1172, 0.235, 0.1015], ["O", "8f", 0.1638, 0.4317, 0.5545]], "relaxed_in": "r²SCAN", "starting_structure": "a calculated one from the Alexandria database"}, "values": {"band_gap_eV": 4.16, "gap_type": "indirect", "valence_top_at": "near k = (0.75, 0.21, 0.18)", "conduction_bottom_at": "zone-boundary point k = (1, 0, 0)", "least_direct_gap_eV": 4.19, "least_direct_gap_at": "zone-boundary point k = (1, 0, 0)", "band_gap_with_spin_orbit_eV": 4.13, "gap_type_with_spin_orbit": "indirect, but nearly direct", "least_direct_gap_with_spin_orbit_eV": 4.15}, "ground_state": {"method": "r²SCAN", "program": "dft", "energy_above_hull_meV_per_atom": 72, "band_gap_eV": 3.32, "band_gap_with_spin_orbit_eV": 3.29, "magnetic_order": "none"}, "notes_on_the_results": {"notes": ["At their nearest, the two edges' k-points lie 0.28 Å⁻¹ apart."]}, "run_times": {"this_property": ["HSE06 single point with band energies, 2 runs (20 atoms): 16 s (18 k-points, bands at 2 k-points) and 25 s (30 k-points, bands at 5 k-points) on 16 vCPUs (AMD EPYC).", "HSE06+SOC single point with band energies (20 atoms, 18 k-points, bands at 2 k-points): 64 s on 32 vCPUs (AMD EPYC).", "Together these used 45 vCPU-minutes."]}}